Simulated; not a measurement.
{"formula": "K3LaAc2S6", "space_group": "C2/m", "property": "relaxed structure and formation energy", "method": {"name": "r²SCAN+rVV10", "program": "dft", "known_error": "On compounds with a large volume per atom in our tests, it missed measured formation enthalpies by 0.06 eV per atom and volumes by 1.7% on average."}, "notes": ["A learned potential took the relaxation's first steps, and DFT finished it. No distortion of lower symmetry was looked for, except any that an order of spins or orbitals brings, so the crystal may be unstable against one.", "The values with spin–orbit coupling rest on a further run, with no atom moved. All the others leave it out.", "The hull is built from a list of measured and predicted phases of these elements, in the same method. Most of those were relaxed by a learned potential and then loosely by DFT, which in a few left the potential's cell as it was.", "A label such as K1 counts that element's sites, in the structure's order.", "The formation energy is relative to bcc K, double hcp La, fcc Ac and orthorhombic S₈.", "Our list of phases has no other structure of this formula, so none was compared.", "Actinium has no stable isotope, so this crystal is radioactive.", "The gap in r²SCAN+rVV10 is typically 20 to 30% too narrow, by our tests."], "values": {"formation_energy_eV_per_atom": -2.194, "energy_above_hull_meV_per_atom": 3, "cohesive_energy_eV_per_atom": 4.95, "band_gap_eV": 3.09, "gap_is_direct": false, "least_direct_gap_eV": 3.19, "density_g_per_cm3": 4.16, "volume_Å3_per_atom": 30.01, "magnetic_order": "none", "formation_energy_with_spin_orbit_eV_per_atom": -2.193, "band_gap_with_spin_orbit_eV": 3.03, "least_direct_gap_with_spin_orbit_eV": 3.14, "dimensions_of_bonding": 3, "is_polar": false, "nearest_neighbours_Å": {"La–S": 2.92, "Ac–S": 2.98, "K–S": 3.23}, "neighbours": {"K1": "6 S (2 at 3.24 and 4 at 3.30 Å) [KS₆ octahedron, angles 83 to 97°]", "K2": "6 S (3 at 3.23, 2 at 3.25 and 1 at 3.31 Å) [KS₆ octahedron, angles 83 to 96°]", "La": "6 S (2 at 2.92 and 4 at 2.93 Å) [LaS₆ octahedron, angles 84 to 96°]", "Ac": "6 S at 2.98 to 3.01 Å [AcS₆ octahedron, angles 84 to 95°]", "S1": "1 La at 2.92 Å, 2 Ac at 2.99 Å and 3 K (2 at 3.23 and 1 at 3.31 Å)", "S2": "3 Ac (2 at 3.00 and 1 at 3.01 Å) and 3 K (1 at 3.24 and 2 at 3.25 Å)", "S3": "2 La at 2.93 Å, 1 Ac at 2.98 Å and 3 K (1 at 3.23 and 2 at 3.30 Å)"}, "lowest_mixture_of_other_formulas": [{"formula": "KAcS2", "space_group": "R-3m", "share_of_atoms": 0.667, "formation_energy_eV_per_atom": -2.193, "structure_is_by_analogy": true}, {"formula": "KLaS2", "space_group": "R-3m", "share_of_atoms": 0.333, "formation_energy_eV_per_atom": -2.205, "structure_is_from": "the Materials Project"}], "energy_above_that_mixture_meV_per_atom": 3}, "structure": {"cell": {"a": 19.249, "b": 4.363, "c": 8.856, "beta": 104.42}, "sites": [["K", "2a", 0, 0, 0], ["K", "4i", 0.3336, 0, 0.6663], ["La", "2c", 0, 0, 0.5], ["Ac", "4i", 0.3344, 0, 0.1691], ["S", "4i", 0.1565, 0, 0.5964], ["S", "4i", 0.1733, 0, 0.0664], ["S", "4i", 0.4941, 0, 0.276]], "relaxed_in": "r²SCAN+rVV10", "before_relaxation": {"source": "a calculated one from the Alexandria database", "space_group": "C2/m", "cell": {"a": 19.482, "b": 4.389, "c": 8.968, "beta": 104.97}, "sites": [["K", "2a", 0, 0, 0], ["K", "4i", 0.334, 0, 0.6664], ["La", "2c", 0, 0, 0.5], ["Ac", "4i", 0.3343, 0, 0.1691], ["S", "4i", 0.1554, 0, 0.5988], ["S", "4i", 0.1742, 0, 0.0638], ["S", "4i", 0.4931, 0, 0.2788]]}}, "notes_on_the_results": {"notes": ["Through its 6 S, La shares edges with 2 La and 4 Ac. Through its 6 S, Ac shares edges with 2 La and 4 Ac. That count leaves out K.", "No moments survive from a start with parallel spins.", "The band gap is indirect, from Γ to the zone-boundary point k = (0.5, 0.5, 0). The least direct gap lies at a point near k = (0.81, 0, −0.03). Here k is in the reciprocal axes of the conventional cell."]}, "run_times": {"relaxation_and_ground_state": ["The learned potential PET-MAD, first guess at the structure, which DFT may not use (12 atoms): 19 s on 4 vCPUs (Intel Xeon).", "r²SCAN+rVV10 single point, 2 runs (12 atoms): 28 s (25 k-points) and 56 s (24 k-points, spin-polarised) on 4 vCPUs (Intel Xeon).", "r²SCAN+rVV10 single point (12 atoms, 120 k-points): 13 s on 16 vCPUs (Intel Xeon).", "r²SCAN+rVV10 relaxation (12 atoms, 24 k-points, 6 steps): 32 s on 16 vCPUs (AMD EPYC).", "r²SCAN+rVV10 single point with band energies, 2 runs (12 atoms, 24 k-points): 7 s (bands at 33 k-points) and 16 s (bands at 64 k-points) on 16 vCPUs.", "r²SCAN+rVV10 single point with band energies (12 atoms, 24 k-points, bands at 11 k-points): 32 s on 4 vCPUs (Intel Xeon).", "r²SCAN+rVV10+SOC single point with band energies (12 atoms, 25 k-points, bands at 12 k-points): 30 s on 16 vCPUs (AMD EPYC).", "Together these used 35 vCPU-minutes."]}}